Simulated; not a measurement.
{"formula": "Zn4Te3Se", "space_group": "P-43m", "property": "phonon-limited carrier mobility", "of": {"carriers": "holes"}, "method": {"name": "Iterated Boltzmann equation with all phonons and electron–phonon matrix elements in PBEsol at the structure given, dipoles and quadrupoles included, on bands that our own script fitted to HSE06's, with spin–orbit coupling in the bands but not in the permittivities", "program": "ABINIT 10.8.3, and our DFT code for HSE06's bands", "known_error": "It leaves out defects, dopants and two-phonon scattering, and in our tests on ten mobilities it gave 0.7 to 3.2 times the measured value, and typically 1.7 times."}, "notes": ["The mobility is the ordered model's. Order can split the bands' edges, and scattering by disorder is left out, so the disordered alloy's may be several times lower.", "The remaining notes are on the crystal's structure and ground state.", "The gap in r²SCAN+rVV10 is typically 20 to 30% too narrow, by our tests.", "With spin–orbit coupling a gap in r²SCAN+rVV10 is usually too narrow, so it needn't be nearer the real one than the gap without."], "structure": {"cell": {"a": 5.974}, "sites": [["Zn", "4e", 0.2406, 0.2406, 0.2406], ["Te", "3c", 0, 0.5, 0.5], ["Se", "1a", 0, 0, 0]], "relaxed_in": "r²SCAN+rVV10", "starting_structure": "an ordered model of a disordered alloy, made by putting other elements into a structure from the Materials Project or the Crystallography Open Database and relaxing it with the learned potential PET-OMat"}, "values": {"drift_mobility_300K_cm2_per_V_s": 140, "weighted_mobility_300K_cm2_per_V_s": 94, "diffusion_coefficient_300K_cm2_per_s": 3.6, "momentum_relaxation_time_300K_fs": 41, "acoustic_branches_share_of_resistance_to_nearest_5_percent": 10, "conductivity_mass_300K_in_electron_masses": 0.51, "density_of_states_mass_of_all_valleys_300K_in_electron_masses": 0.76, "effective_density_of_states_300K_1e19_per_cm3": 1.7, "modelled_seebeck_coefficient_at_1e18_per_cm3_300K_microvolt_per_K": 420, "modelled_highest_power_factor_300K_microwatt_per_cm_K2": 12, "electronic_permittivity": 7.3, "static_permittivity": 10.0, "highest_phonon_energy_meV": 27}, "ground_state": {"method": "r²SCAN+rVV10", "program": "our DFT code", "energy_above_hull_meV_per_atom": 18, "magnetic_order": "none"}, "notes_on_the_results": {"notes": ["The holes lie in one valley at Γ. The band nearest the gap holds 93% of the holes, and the next bands hold the rest.", "The permittivities are PBEsol's, with its gap widened by 1.06 eV, as much as HSE06 widens it between PBEsol's edges. 1/ε∞ − 1/ε₀, together with the polar phonons' energy, sets how strongly those of long wavelength scatter. At shorter wavelengths the scattering keeps more of PBEsol's own screening.", "The Seebeck coefficient and the power factor are from a model with these carriers alone, in which the conductivity is a power of the energy, fitted to the Boltzmann equation's solution. The power factor is the highest within the doping that the model covers, at about 2 × 10¹⁹ per cm³. The model leaves out scattering by dopants, screening by their carriers, and phonon drag. In our tests on 19 samples of seven crystals, within the doping that it covers, the model gave 0.3 to 1.4 times the measured Seebeck coefficients, and typically 0.8 times. It gave 1.2 to 6 times four measured power factors. With a third as many wavevectors the power factor is 13% higher. On that mesh the mobility changes the other way, so the difference comes from the model's fitted exponent or the density-of-states mass.", "With PBEsol's own bands (conductivity mass 0.54 mₑ) and electronic permittivity (8.9), the mobility would be about 1.3 times as high. With a third as many wavevectors for the carriers, the mobility is 14% lower, so a finer mesh would probably raise it further."]}, "run_times": {"this_property": ["ABINIT, PBEsol search for band valleys with its ground state (8 atoms, bands with spin–orbit coupling): 41 min on 32 vCPUs (Intel Xeon).", "ABINIT, PBEsol DFPT electron–phonon coupling with its ground state and iterative Boltzmann mobilities (8 atoms, 3×3×3 q-mesh, k-meshes up to 40×40×40 near the band edge, bands with spin–orbit coupling): 5.0 h on 60 vCPUs (AMD EPYC)."]}}